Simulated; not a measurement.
{"material": "YIr on 4H-SiC(0001)", "family": "contacts to silicon carbide", "design": {"semiconductor": "4H-SiC", "face": "(0001)", "contact": "YIr"}, "name": "YIr on 4H-SiC(0001)", "semiconductor": "4H-SiC", "semiconductor_face": "(0001)", "contact": "YIr", "contact_structure": "relaxed from COD 1523282", "contact_space_group": "Pm-3m", "spin": "none, so any magnetic order is left out", "terminating_element": null, "segregated_element": null, "method": "Periodic cells of alternating semiconductor and contact, each with two interfaces and its own orientation of the contact, which takes the strain. The learned potential PET-MAD chose each cell's endings and arrangement. Our DFT code then relaxed all but the semiconductor's middle in r²SCAN (PAW, 480 eV). A barrier joins r²SCAN's Fermi level to the bulk's HSE06 band edges through the electrostatic potential in that middle, with spin–orbit coupling in the valence edge. It is the named face's, and the interface energy is the mean of that face's and the opposite one's. The interface energy is against the bulk semiconductor and the strained contact, whose strain energy is the learned potential's, at the chemical potentials given, which are in the middle of any range that is left free, and against the pure element for any added atoms. That with no reservoir has each cell at the potentials that favour it least, of those that the two crystals allow. A relaxation has settled once its forces are under 0.12 eV/Å and the next step promises under 0.03 eV, or once they are under 0.35 eV/Å and two steps have gained under 0.03 eV.", "check_against_measurements": {"summary": "This method failed its comparison with measurements on such contacts. Against 8 published barriers of cleanly laid or reacted contacts on bare 6H-SiC, it was 0.39 eV off (root mean square), and 0.18 eV too high on average. Seven more, on oxygen-covered 3C-SiC, were 0.71 eV too low. Over all 15, the difference between two contacts was 0.51 eV off, which is worse than the 0.41 eV of predicting none, and had the right sign in only 12 of 23 pairs that differ by 0.2 eV or more. Most compounds, and interface energies, are unchecked. The calculated gaps are 0.11 to 0.14 eV under the measured ones in Hara's thesis (Kyoto University). So these values are this method's, and aren't known to be a real contact's.", "properties": {}}, "notes": ["on this polar face the barrier is rough, as the potential's slope in the semiconductor's middle is followed in a straight line to the face", "every interface is clean and at 0 K; the search lets the outer 3 to 4 Å of each crystal mix, which for a reactive metal can take up most or all of the contact, as that may be only 11 Å thick", "the search is short and can miss the lowest arrangement, and the barriers have no image lowering or band bending", "the k-mesh is shifted to leave out the zone's centre, so states at a band's very edge aren't sampled; a negative barrier means that the Fermi level lies in the band, and its size is rough", "VASP supplied the band edges' small steps from the k-mesh to the true extrema, and the spin–orbit shift", "the search could add or remove outer atoms, so the element that meets the contact needn't be the one that usually ends this face"], "electron_barrier_eV": 1.4, "hole_barrier_eV": 1.74, "hse06_band_gap_eV": 3.14, "interface_energy_J_per_m2": 1.38, "interface_energy_with_no_reservoir_J_per_m2": 1.76, "values_are": "means over the cells", "cells_without_a_result": 0, "barrier_standard_error_eV": 0.16, "barrier_standard_error_is": "from the 0.27 eV by which such a contact's cells usually scatter", "chemical_potentials_against_the_elements_eV": {"Si": -0.36, "C": -0.36, "Y": -0.88, "Ir": -0.88}, "cells": [{"contact_face": "(111)", "contact_strains_percent": [-2.7, -2.7], "area_angstrom2": 57.4, "formula": "C56Ir17Si61Y17", "electron_barrier_eV": 1.4, "hole_barrier_eV": 1.73, "interface_energy_J_per_m2": 1.45, "rough_electron_barrier_at_the_opposite_face_eV": 2.39, "k_mesh": [4, 4, 1], "largest_force_eV_per_angstrom": 0.075, "relaxation_settled": true, "thickest_mixed_layer_angstrom": 0.1, "contact_atoms": 34, "contact_atoms_over_3.6_angstrom_from_the_semiconductors": 20, "structure_from_the_learned_potential": {"lattice_angstrom": [[-1.538, 7.991, 0.0], [-6.152, -5.327, 0.0], [1.754, -1.854, 34.026]], "species": ["Ir", "Ir", "Ir", "Y", "Y", "Y", "Ir", "Ir", "Ir", "Y", "Y", "Si", "Si", "Si", "Si", "C", "C", "C", "C", "C", "C", "C", "Si", "Si", "Si", "Si", "Si", "Si", "Si", "C", "C", "C", "C", "C", "C", "C", "Si", "Si", "Si", "Si", "Si", "Si", "Si", "C", "C", "C", "C", "C", "C", "C", "Si", "Si", "Si", "Si", "Si", "Si", "Si", "C", "C", "C", "C", "C", "C", "C", "Si", "Si", "Si", "Si", "Si", "Si", "Si", "C", "C", "C", "C", "C", "C", "C", "Si", "Si", "Si", "Si", "Si", "Si", "Si", "C", "C", "C", "C", "C", "C", "C", "Si", "Si", "Si", "Si", "Si", "Si", "Si", "C", "C", "C", "C", "C", "C", "C", "Si", "Si", "Si", "Si", "Si", "Si", "Si", "C", "C", "C", "C", "C", "C", "C", "Si", "Si", "Si", "Si", "Si", "Si", "Si", "Ir", "Si", "Ir", "Y", "Y", "Y", "Ir", "Ir", "Ir", "Y", "Y", "Y", "Ir", "Ir", "Ir", "Y", "Y", "Y", "Ir", "Ir", "Ir", "Y", "Y", "Y"], "cartesian_positions_angstrom": [[-6.271, -1.856, -13.83], [-1.697, -0.907, -13.318], [-4.703, 2.665, -13.263], [-6.783, 0.58, -12.537], [-1.895, 1.931, -12.267], [-4.004, -2.576, -12.262], [-2.835, 4.55, -11.582], [-4.225, 0.428, -11.372], [-7.086, 3.121, -11.284], [-1.736, -0.903, -10.269], [-4.224, 3.033, -9.81], [-6.37, 1.283, -9.803], [-5.967, -3.233, -9.744], [-1.34, 4.385, -9.741], [-4.928, -1.022, -9.702], [-6.131, 1.747, -7.941], [-6.15, -3.518, -7.879], [-3.091, 1.811, -7.874], [-1.542, -0.884, -7.853], [-4.598, 4.419, -7.844], [-4.626, -0.899, -7.848], [-1.551, 4.431, -7.838], [-1.578, 0.898, -7.319], [-3.051, -1.811, -7.285], [-6.137, 3.566, -7.288], [-4.569, 0.892, -7.269], [-1.572, 6.23, -7.266], [-3.081, 3.54, -7.19], [-6.162, -1.768, -7.192], [-1.536, 0.896, -5.368], [-3.07, 3.557, -5.304], [-6.153, -1.778, -5.319], [-1.53, 6.214, -5.355], [-3.082, -1.776, -5.353], [-4.615, 0.886, -5.355], [-6.16, 3.536, -5.369], [-6.158, -3.566, -4.732], [-1.538, 4.446, -4.715], [-4.607, -0.887, -4.727], [-6.15, 1.77, -4.734], [-1.541, -0.882, -4.75], [-3.07, 1.772, -4.735], [-4.622, 4.442, -4.737], [-6.152, -3.552, -2.836], [-1.538, 4.44, -2.836], [-4.614, -0.888, -2.836], [-6.152, 1.776, -2.836], [-1.538, -0.888, -2.836], [-3.076, 1.776, -2.836], [-4.614, 4.44, -2.836], [-4.614, -2.664, -2.205], [-6.152, 0.0, -2.205], [-3.076, 0.0, -2.205], [-4.614, 2.664, -2.205], [0.0, 0.0, -2.205], [-1.538, 2.664, -2.205], [-3.076, 5.327, -2.205], [-4.614, -2.664, -0.312], [-6.152, 0.0, -0.312], [-3.076, 0.0, -0.312], [-4.614, 2.664, -0.312], [0.0, 0.0, -0.312], [-1.538, 2.664, -0.312], [-3.076, 5.327, -0.312], [-6.152, -3.552, 0.312], [-1.538, 4.44, 0.312], [-4.614, -0.888, 0.312], [-6.152, 1.776, 0.312], [-1.538, -0.888, 0.312], [-3.076, 1.776, 0.312], [-4.614, 4.44, 0.312], [-6.152, -3.552, 2.199], [-1.538, 4.44, 2.199], [-4.614, -0.888, 2.199], [-6.152, 1.776, 2.199], [-1.538, -0.888, 2.199], [-3.076, 1.776, 2.199], [-4.614, 4.44, 2.199], [-1.538, 0.888, 2.83], [-3.076, 3.552, 2.83], [-6.152, -1.776, 2.83], [-1.538, 6.215, 2.83], [-3.076, -1.776, 2.83], [-4.614, 0.888, 2.83], [-6.152, 3.552, 2.83], [-1.534, 0.896, 4.727], [-3.076, 3.551, 4.737], [-6.146, -1.763, 4.73], [-1.544, 6.214, 4.724], [-3.083, -1.779, 4.723], [-4.602, 0.881, 4.73], [-6.153, 3.553, 4.721], [-6.146, -3.533, 5.343], [-1.537, 4.44, 5.358], [-4.605, -0.891, 5.376], [-6.145, 1.767, 5.321], [-1.554, -0.885, 5.334], [-3.07, 1.774, 5.365], [-4.622, 4.439, 5.354], [-6.143, 1.764, 7.189], [-1.566, -0.88, 7.21], [-6.141, -3.525, 7.23], [-4.626, 4.44, 7.248], [-1.534, 4.438, 7.26], [-3.07, 1.778, 7.27], [-4.598, -0.893, 7.295], [-1.54, 7.993, 7.731], [-3.087, 5.338, 7.844], [-4.625, 2.66, 7.853], [-6.138, 0.008, 7.872], [-1.528, 2.656, 7.902], [-3.075, 0.017, 7.941], [-4.607, -2.672, 7.944], [-1.555, 7.984, 9.538], [-3.081, 5.349, 9.717], [-4.666, 2.656, 9.73], [-6.121, 0.022, 9.78], [-1.517, 2.648, 9.844], [-4.601, -2.7, 9.928], [-3.073, 0.043, 9.918], [-1.524, 4.462, 10.323], [-6.264, 1.827, 10.332], [-1.462, -0.849, 10.35], [-6.154, -3.717, 10.439], [-4.527, 4.374, 10.473], [-4.628, -0.878, 10.54], [-3.137, 1.906, 10.551], [-1.751, 7.756, 12.351], [-1.943, 5.26, 12.466], [-3.616, 3.423, 12.558], [-2.958, -1.656, 13.228], [-0.862, 2.588, 13.286], [-5.406, 1.393, 13.348], [-4.542, -3.734, 14.395], [-2.948, 0.828, 14.577], [-1.409, 5.183, 14.673], [-0.42, -0.123, 15.406], [-3.545, 3.468, 15.477], [-5.025, -1.056, 15.602], [-2.447, -1.877, 16.457], [-5.557, 1.594, 16.469], [-0.958, 2.569, 16.432], [-1.469, 5.222, 17.628], [-2.965, 0.782, 17.532], [-4.528, -3.719, 17.429], [-5.019, -1.05, 18.508], [-0.393, -0.107, 18.563], [-3.546, 3.454, 18.571], [-2.404, -1.802, 19.592], [-5.5, 1.561, 19.589], [-1.043, 2.545, 19.505]]}, "structure_relaxed_in_r2scan": {"lattice_angstrom": [[-1.538, 7.991, 0.0], [-6.152, -5.327, 0.0], [1.838, -1.899, 34.0]], "species": ["Ir", "Ir", "Ir", "Y", "Y", "Y", "Ir", "Ir", "Ir", "Y", "Y", "Si", "Si", "Si", "Si", "C", "C", "C", "C", "C", "C", "C", "Si", "Si", "Si", "Si", "Si", "Si", "Si", "C", "C", "C", "C", "C", "C", "C", "Si", "Si", "Si", "Si", "Si", "Si", "Si", "C", "C", "C", "C", "C", "C", "C", "Si", "Si", "Si", "Si", "Si", "Si", "Si", "C", "C", "C", "C", "C", "C", "C", "Si", "Si", "Si", "Si", "Si", "Si", "Si", "C", "C", "C", "C", "C", "C", "C", "Si", "Si", "Si", "Si", "Si", "Si", "Si", "C", "C", "C", "C", "C", "C", "C", "Si", "Si", "Si", "Si", "Si", "Si", "Si", "C", "C", "C", "C", "C", "C", "C", "Si", "Si", "Si", "Si", "Si", "Si", "Si", "C", "C", "C", "C", "C", "C", "C", "Si", "Si", "Si", "Si", "Si", "Si", "Si", "Ir", "Si", "Ir", "Y", "Y", "Y", "Ir", "Ir", "Ir", "Y", "Y", "Y", "Ir", "Ir", "Ir", "Y", "Y", "Y", "Ir", "Ir", "Ir", "Y", "Y", "Y"], "cartesian_positions_angstrom": [[-6.314, -1.853, -13.859], [-1.722, -0.913, -13.311], [-4.745, 2.655, -13.215], [-6.782, 0.564, -12.521], [-1.93, 1.941, -12.302], [-4.067, -2.577, -12.255], [-2.826, 4.558, -11.525], [-4.231, 0.419, -11.358], [-7.139, 3.112, -11.288], [-1.784, -0.896, -10.236], [-4.233, 3.025, -9.788], [-6.415, 1.338, -9.784], [-5.896, -3.292, -9.72], [-1.351, 4.447, -9.71], [-4.988, -0.992, -9.697], [-6.126, 1.754, -7.942], [-6.141, -3.52, -7.879], [-3.081, 1.806, -7.892], [-1.537, -0.885, -7.857], [-4.593, 4.422, -7.851], [-4.631, -0.899, -7.858], [-1.542, 4.433, -7.83], [-1.569, 0.891, -7.313], [-3.048, -1.807, -7.282], [-6.128, 3.567, -7.27], [-4.568, 0.891, -7.266], [-1.572, 6.234, -7.251], [-3.076, 3.542, -7.194], [-6.155, -1.772, -7.178], [-1.536, 0.898, -5.372], [-3.07, 3.555, -5.312], [-6.152, -1.778, -5.316], [-1.529, 6.215, -5.351], [-3.082, -1.774, -5.356], [-4.613, 0.886, -5.357], [-6.158, 3.538, -5.363], [-6.158, -3.565, -4.728], [-1.537, 4.445, -4.714], [-4.606, -0.887, -4.724], [-6.148, 1.77, -4.73], [-1.541, -0.879, -4.745], [-3.069, 1.772, -4.731], [-4.619, 4.445, -4.733], [-6.152, -3.552, -2.836], [-1.538, 4.44, -2.836], [-4.614, -0.888, -2.836], [-6.152, 1.776, -2.836], [-1.538, -0.888, -2.836], [-3.076, 1.776, -2.836], [-4.614, 4.44, -2.836], [-4.614, -2.664, -2.205], [-6.152, 0.0, -2.205], [-3.076, 0.0, -2.205], [-4.614, 2.664, -2.205], [0.0, 0.0, -2.205], [-1.538, 2.664, -2.205], [-3.076, 5.327, -2.205], [-4.614, -2.664, -0.312], [-6.152, 0.0, -0.312], [-3.076, 0.0, -0.312], [-4.614, 2.664, -0.312], [0.0, 0.0, -0.312], [-1.538, 2.664, -0.312], [-3.076, 5.327, -0.312], [-6.152, -3.552, 0.312], [-1.538, 4.44, 0.312], [-4.614, -0.888, 0.312], [-6.152, 1.776, 0.312], [-1.538, -0.888, 0.312], [-3.076, 1.776, 0.312], [-4.614, 4.44, 0.312], [-6.152, -3.552, 2.199], [-1.538, 4.44, 2.199], [-4.614, -0.888, 2.199], [-6.152, 1.776, 2.199], [-1.538, -0.888, 2.199], [-3.076, 1.776, 2.199], [-4.614, 4.44, 2.199], [-1.538, 0.888, 2.83], [-3.076, 3.552, 2.83], [-6.152, -1.776, 2.83], [-1.538, 6.215, 2.83], [-3.076, -1.776, 2.83], [-4.614, 0.888, 2.83], [-6.152, 3.552, 2.83], [-1.533, 0.893, 4.73], [-3.078, 3.55, 4.739], [-6.148, -1.764, 4.73], [-1.545, 6.212, 4.727], [-3.083, -1.779, 4.725], [-4.602, 0.88, 4.731], [-6.153, 3.551, 4.724], [-6.145, -3.534, 5.342], [-1.538, 4.436, 5.355], [-4.607, -0.892, 5.371], [-6.146, 1.766, 5.321], [-1.553, -0.887, 5.335], [-3.07, 1.772, 5.361], [-4.621, 4.439, 5.351], [-6.143, 1.763, 7.189], [-1.562, -0.884, 7.216], [-6.14, -3.53, 7.231], [-4.623, 4.439, 7.248], [-1.535, 4.434, 7.259], [-3.071, 1.771, 7.27], [-4.603, -0.89, 7.294], [-1.536, 7.99, 7.743], [-3.084, 5.336, 7.847], [-4.629, 2.655, 7.847], [-6.145, 0.008, 7.877], [-1.528, 2.652, 7.895], [-3.074, 0.008, 7.939], [-4.606, -2.67, 7.936], [-1.551, 7.993, 9.558], [-3.083, 5.346, 9.728], [-4.678, 2.645, 9.729], [-6.147, 0.025, 9.778], [-1.523, 2.656, 9.832], [-4.603, -2.688, 9.923], [-3.074, 0.043, 9.922], [-1.526, 4.462, 10.344], [-6.27, 1.815, 10.353], [-1.46, -0.848, 10.347], [-6.157, -3.691, 10.427], [-4.546, 4.37, 10.439], [-4.653, -0.856, 10.565], [-3.132, 1.902, 10.527], [-1.793, 7.618, 12.413], [-2.001, 5.127, 12.539], [-3.697, 3.393, 12.517], [-3.047, -1.63, 13.011], [-0.869, 2.47, 13.244], [-5.39, 1.29, 13.301], [-4.518, -3.782, 14.33], [-2.953, 0.742, 14.556], [-1.283, 5.128, 14.688], [-0.417, -0.205, 15.379], [-3.506, 3.459, 15.398], [-4.963, -1.147, 15.582], [-2.397, -1.941, 16.546], [-5.509, 1.539, 16.463], [-0.928, 2.497, 16.424], [-1.412, 5.154, 17.61], [-2.943, 0.734, 17.514], [-4.503, -3.787, 17.388], [-4.99, -1.124, 18.518], [-0.359, -0.153, 18.539], [-3.513, 3.404, 18.522], [-2.354, -1.865, 19.576], [-5.455, 1.515, 19.567], [-1.023, 2.502, 19.502]]}}, {"contact_face": "(110)", "contact_strains_percent": [6.1, -6.4], "area_angstrom2": 65.5, "formula": "C64Ir23Si73Y24", "electron_barrier_eV": 1.32, "hole_barrier_eV": 1.82, "interface_energy_J_per_m2": 1.35, "rough_electron_barrier_at_the_opposite_face_eV": 1.04, "k_mesh": [4, 4, 1], "largest_force_eV_per_angstrom": 0.088, "relaxation_settled": true, "thickest_mixed_layer_angstrom": 0.3, "contact_atoms": 47, "contact_atoms_over_3.6_angstrom_from_the_semiconductors": 28, "structure_from_the_learned_potential": {"lattice_angstrom": [[-6.152, 0.0, 0.0], [3.076, -10.655, 0.0], [1.455, -4.081, 37.096]], "species": ["Y", "Ir", "Ir", "Ir", "Y", "Y", "Y", "Ir", "Y", "Y", "Y", "Y", "Ir", "Ir", "Ir", "Ir", "Si", "Si", "Si", "Si", "Si", "Si", "Si", "Si", "C", "C", "C", "C", "C", "C", "C", "C", "Si", "Si", "Si", "Si", "Si", "Si", "Si", "Si", "C", "C", "C", "C", "C", "C", "C", "C", "Si", "Si", "Si", "Si", "Si", "Si", "Si", "Si", "C", "C", "C", "C", "C", "C", "C", "C", "Si", "Si", "Si", "Si", "Si", "Si", "Si", "Si", "C", "C", "C", "C", "C", "C", "C", "C", "Si", "Si", "Si", "Si", "Si", "Si", "Si", "Si", "C", "C", "C", "C", "C", "C", "C", "C", "Si", "Si", "Si", "Si", "Si", "Si", "Si", "Si", "C", "C", "C", "C", "C", "C", "C", "C", "Si", "Si", "Si", "Si", "Si", "Si", "Si", "Si", "C", "C", "C", "C", "C", "C", "C", "C", "Si", "Si", "Si", "Si", "Si", "Si", "Si", "Si", "C", "C", "C", "C", "C", "C", "C", "C", "Si", "Si", "Si", "Si", "Si", "Si", "Si", "Si", "Ir", "Si", "Ir", "Y", "Y", "Y", "Y", "Ir", "Y", "Ir", "Ir", "Ir", "Y", "Ir", "Y", "Y", "Ir", "Ir", "Ir", "Ir", "Y", "Y", "Y", "Y", "Ir", "Ir", "Ir", "Ir", "Y", "Y", "Y", "Y"], "cartesian_positions_angstrom": [[-3.768, -6.63, -14.812], [-3.125, -3.92, -14.552], [1.724, -9.314, -14.538], [-5.302, -1.284, -14.501], [-0.038, -3.995, -14.408], [-1.348, -9.254, -14.398], [-2.223, -1.294, -14.337], [-0.665, -6.64, -14.362], [-2.408, -5.394, -12.198], [1.038, -7.862, -12.13], [-4.408, -2.694, -12.107], [2.978, -10.557, -12.079], [-1.522, -2.692, -11.254], [-3.158, -0.181, -11.206], [-1.636, -8.107, -11.197], [0.233, -5.175, -11.167], [-3.011, -3.819, -9.756], [-3.413, -8.559, -9.755], [-1.476, -6.235, -9.739], [0.003, -9.007, -9.75], [-1.397, -0.867, -9.748], [-4.836, -1.02, -9.738], [-4.354, -6.174, -9.732], [0.219, -3.357, -9.724], [-3.055, -3.572, -7.885], [-3.127, -8.855, -7.888], [-0.023, -8.901, -7.882], [-1.506, -6.233, -7.868], [-1.547, -0.898, -7.872], [-4.64, -0.892, -7.866], [0.022, -3.541, -7.859], [1.563, -6.197, -7.85], [-3.085, -1.784, -7.27], [-1.58, -9.764, -7.272], [-1.509, -4.447, -7.249], [0.026, -7.114, -7.253], [1.518, -9.775, -7.239], [-4.599, -4.434, -7.224], [-3.064, -7.095, -7.22], [-0.011, -1.777, -7.211], [1.53, -9.77, -5.352], [0.012, -7.108, -5.36], [-1.53, -4.442, -5.357], [-1.551, -9.764, -5.37], [-3.065, -7.101, -5.34], [-4.608, -4.437, -5.342], [-0.007, -1.776, -5.335], [-3.082, -1.778, -5.368], [-3.08, -8.88, -4.719], [1.544, -6.216, -4.717], [0.002, -3.552, -4.714], [-0.007, -8.881, -4.725], [-1.527, -6.217, -4.72], [-3.07, -3.551, -4.722], [-4.617, -0.886, -4.725], [-1.547, -0.89, -4.718], [-3.076, -8.879, -2.836], [1.538, -6.215, -2.836], [0.0, -3.552, -2.836], [0.0, -8.879, -2.836], [-1.538, -6.215, -2.836], [-3.076, -3.552, -2.836], [-4.614, -0.888, -2.836], [-1.538, -0.888, -2.836], [-1.538, -7.991, -2.205], [-3.076, -5.327, -2.205], [-4.614, -2.664, -2.205], [1.538, -7.991, -2.205], [0.0, -5.327, -2.205], [-1.538, -2.664, -2.205], [-3.076, 0.0, -2.205], [0.0, 0.0, -2.205], [-1.538, -7.991, -0.312], [-3.076, -5.327, -0.312], [-4.614, -2.664, -0.312], [1.538, -7.991, -0.312], [0.0, -5.327, -0.312], [-1.538, -2.664, -0.312], [-3.076, 0.0, -0.312], [0.0, 0.0, -0.312], [-3.076, -8.879, 0.312], [1.538, -6.215, 0.312], [0.0, -3.552, 0.312], [0.0, -8.879, 0.312], [-1.538, -6.215, 0.312], [-3.076, -3.552, 0.312], [-4.614, -0.888, 0.312], [-1.538, -0.888, 0.312], [-3.076, -8.879, 2.199], [1.538, -6.215, 2.199], [0.0, -3.552, 2.199], [0.0, -8.879, 2.199], [-1.538, -6.215, 2.199], [-3.076, -3.552, 2.199], [-4.614, -0.888, 2.199], [-1.538, -0.888, 2.199], [1.538, -9.767, 2.83], [0.0, -7.103, 2.83], [-1.538, -4.44, 2.83], [-1.538, -9.767, 2.83], [-3.076, -7.103, 2.83], [-4.614, -4.44, 2.83], [0.0, -1.776, 2.83], [-3.076, -1.776, 2.83], [1.545, -9.773, 4.722], [0.002, -7.098, 4.712], [-1.539, -4.432, 4.731], [-1.538, -9.763, 4.732], [-3.079, -7.102, 4.74], [-4.618, -4.435, 4.742], [0.002, -1.785, 4.722], [-3.076, -1.77, 4.73], [-3.082, -8.883, 5.356], [1.526, -6.213, 5.356], [-0.006, -3.551, 5.376], [0.014, -8.87, 5.324], [-1.529, -6.209, 5.337], [-3.076, -3.542, 5.356], [-4.624, -0.891, 5.342], [-1.524, -0.899, 5.345], [0.03, -8.863, 7.202], [-1.521, -6.211, 7.222], [-4.629, -0.894, 7.23], [-3.079, -3.544, 7.249], [-1.514, -0.902, 7.239], [1.514, -6.207, 7.26], [-3.087, -8.886, 7.266], [-0.015, -3.542, 7.295], [-3.067, -0.001, 7.752], [-3.074, -5.336, 7.807], [-1.52, -8.0, 7.797], [-4.615, -2.664, 7.899], [-6.147, -0.011, 7.908], [1.543, -7.966, 7.908], [-0.012, -5.304, 7.93], [-1.558, -2.658, 7.934], [0.017, -10.646, 9.56], [-3.052, -5.398, 9.653], [-1.487, -8.027, 9.658], [-4.595, -2.675, 9.811], [-1.607, -2.641, 9.89], [-0.023, -5.26, 9.904], [-6.136, -0.017, 9.903], [1.554, -7.937, 9.899], [-1.547, -6.301, 10.307], [0.013, -8.954, 10.319], [-3.122, -3.722, 10.414], [-4.481, -0.873, 10.407], [-2.991, -8.837, 10.398], [-1.655, -0.814, 10.465], [1.581, -6.066, 10.515], [-0.013, -3.397, 10.612], [-0.053, -10.168, 12.344], [-1.53, -8.187, 12.578], [-3.819, -5.082, 12.686], [-5.969, -0.089, 12.858], [1.602, -7.896, 12.886], [-0.737, -5.331, 12.926], [-2.989, -2.382, 12.97], [0.138, -2.78, 12.987], [-0.418, -9.376, 15.189], [-1.919, -4.025, 15.259], [-4.359, -1.335, 15.299], [0.452, -6.714, 15.283], [-4.926, -4.055, 15.316], [2.662, -9.346, 15.345], [-2.636, -6.703, 15.297], [-1.182, -1.376, 15.47], [-2.388, -0.021, 17.733], [-1.525, -8.01, 17.72], [0.005, -2.704, 17.737], [-3.79, -5.39, 17.747], [-5.388, -0.009, 17.765], [1.524, -8.021, 17.721], [-3.1, -2.729, 17.753], [-0.742, -5.363, 17.755], [2.59, -9.338, 20.144], [0.366, -6.696, 20.224], [-4.184, -1.401, 20.125], [-1.888, -4.052, 20.22], [-0.374, -9.343, 20.139], [-2.704, -6.695, 20.191], [-1.197, -1.393, 20.126], [1.168, -4.055, 20.212]]}, "structure_relaxed_in_r2scan": {"lattice_angstrom": [[-6.152, 0.0, 0.0], [3.076, -10.655, 0.0], [1.472, -4.049, 37.004]], "species": ["Y", "Ir", "Ir", "Ir", "Y", "Y", "Y", "Ir", "Y", "Y", "Y", "Y", "Ir", "Ir", "Ir", "Ir", "Si", "Si", "Si", "Si", "Si", "Si", "Si", "Si", "C", "C", "C", "C", "C", "C", "C", "C", "Si", "Si", "Si", "Si", "Si", "Si", "Si", "Si", "C", "C", "C", "C", "C", "C", "C", "C", "Si", "Si", "Si", "Si", "Si", "Si", "Si", "Si", "C", "C", "C", "C", "C", "C", "C", "C", "Si", "Si", "Si", "Si", "Si", "Si", "Si", "Si", "C", "C", "C", "C", "C", "C", "C", "C", "Si", "Si", "Si", "Si", "Si", "Si", "Si", "Si", "C", "C", "C", "C", "C", "C", "C", "C", "Si", "Si", "Si", "Si", "Si", "Si", "Si", "Si", "C", "C", "C", "C", "C", "C", "C", "C", "Si", "Si", "Si", "Si", "Si", "Si", "Si", "Si", "C", "C", "C", "C", "C", "C", "C", "C", "Si", "Si", "Si", "Si", "Si", "Si", "Si", "Si", "C", "C", "C", "C", "C", "C", "C", "C", "Si", "Si", "Si", "Si", "Si", "Si", "Si", "Si", "Ir", "Si", "Ir", "Y", "Y", "Y", "Y", "Ir", "Y", "Ir", "Ir", "Ir", "Y", "Ir", "Y", "Y", "Ir", "Ir", "Ir", "Ir", "Y", "Y", "Y", "Y", "Ir", "Ir", "Ir", "Ir", "Y", "Y", "Y", "Y"], "cartesian_positions_angstrom": [[-3.761, -6.668, -14.749], [-3.162, -3.947, -14.52], [1.771, -9.354, -14.54], [-5.317, -1.328, -14.47], [-0.068, -4.045, -14.347], [-1.314, -9.29, -14.373], [-2.22, -1.315, -14.33], [-0.69, -6.677, -14.119], [-2.555, -5.346, -12.134], [1.103, -7.994, -12.112], [-4.442, -2.691, -12.099], [3.01, -10.584, -12.074], [-1.559, -2.693, -11.259], [-3.151, -0.195, -11.19], [-1.574, -8.025, -11.234], [0.166, -5.231, -11.171], [-3.007, -3.758, -9.752], [-3.348, -8.562, -9.781], [-1.523, -6.207, -9.733], [-0.034, -9.006, -9.76], [-1.381, -0.86, -9.76], [-4.832, -1.001, -9.742], [-4.403, -6.228, -9.746], [0.176, -3.39, -9.755], [-3.053, -3.563, -7.88], [-3.114, -8.846, -7.897], [-0.018, -8.895, -7.888], [-1.514, -6.222, -7.861], [-1.532, -0.89, -7.878], [-4.636, -0.893, -7.867], [0.019, -3.535, -7.87], [1.559, -6.195, -7.857], [-3.077, -1.773, -7.274], [-1.573, -9.762, -7.277], [-1.509, -4.44, -7.245], [0.02, -7.108, -7.259], [1.528, -9.768, -7.249], [-4.604, -4.433, -7.234], [-3.068, -7.093, -7.222], [-0.006, -1.776, -7.211], [1.533, -9.77, -5.354], [0.009, -7.109, -5.358], [-1.529, -4.442, -5.35], [-1.55, -9.766, -5.368], [-3.068, -7.102, -5.337], [-4.609, -4.437, -5.344], [-0.006, -1.778, -5.332], [-3.078, -1.778, -5.365], [-3.08, -8.88, -4.724], [1.542, -6.215, -4.723], [0.004, -3.552, -4.718], [-0.006, -8.882, -4.73], [-1.529, -6.217, -4.723], [-3.071, -3.55, -4.726], [-4.615, -0.886, -4.729], [-1.545, -0.888, -4.724], [-3.076, -8.879, -2.836], [1.538, -6.215, -2.836], [0.0, -3.552, -2.836], [0.0, -8.879, -2.836], [-1.538, -6.215, -2.836], [-3.076, -3.552, -2.836], [-4.614, -0.888, -2.836], [-1.538, -0.888, -2.836], [-1.538, -7.991, -2.205], [-3.076, -5.327, -2.205], [-4.614, -2.664, -2.205], [1.538, -7.991, -2.205], [0.0, -5.327, -2.205], [-1.538, -2.664, -2.205], [-3.076, 0.0, -2.205], [0.0, 0.0, -2.205], [-1.538, -7.991, -0.312], [-3.076, -5.327, -0.312], [-4.614, -2.664, -0.312], [1.538, -7.991, -0.312], [0.0, -5.327, -0.312], [-1.538, -2.664, -0.312], [-3.076, 0.0, -0.312], [0.0, 0.0, -0.312], [-3.076, -8.879, 0.312], [1.538, -6.215, 0.312], [0.0, -3.552, 0.312], [0.0, -8.879, 0.312], [-1.538, -6.215, 0.312], [-3.076, -3.552, 0.312], [-4.614, -0.888, 0.312], [-1.538, -0.888, 0.312], [-3.076, -8.879, 2.199], [1.538, -6.215, 2.199], [0.0, -3.552, 2.199], [0.0, -8.879, 2.199], [-1.538, -6.215, 2.199], [-3.076, -3.552, 2.199], [-4.614, -0.888, 2.199], [-1.538, -0.888, 2.199], [1.538, -9.767, 2.83], [0.0, -7.103, 2.83], [-1.538, -4.44, 2.83], [-1.538, -9.767, 2.83], [-3.076, -7.103, 2.83], [-4.614, -4.44, 2.83], [0.0, -1.776, 2.83], [-3.076, -1.776, 2.83], [1.54, -9.775, 4.718], [-0.001, -7.1, 4.708], [-1.542, -4.437, 4.726], [-1.541, -9.765, 4.729], [-3.082, -7.104, 4.736], [-4.62, -4.438, 4.736], [-0.001, -1.787, 4.715], [-3.078, -1.773, 4.725], [-3.087, -8.883, 5.36], [1.522, -6.215, 5.36], [-0.009, -3.551, 5.375], [0.009, -8.869, 5.329], [-1.532, -6.211, 5.343], [-3.079, -3.544, 5.356], [-4.628, -0.893, 5.344], [-1.526, -0.899, 5.347], [0.017, -8.862, 7.202], [-1.527, -6.214, 7.223], [-4.635, -0.896, 7.222], [-3.085, -3.546, 7.24], [-1.521, -0.901, 7.233], [1.508, -6.21, 7.257], [-3.093, -8.886, 7.264], [-0.022, -3.54, 7.287], [-3.075, -0.001, 7.752], [-3.08, -5.338, 7.811], [-1.532, -8.0, 7.82], [-4.619, -2.664, 7.902], [-6.152, -0.011, 7.918], [1.534, -7.97, 7.915], [-0.02, -5.302, 7.937], [-1.57, -2.656, 7.934], [0.002, -10.64, 9.554], [-3.061, -5.39, 9.649], [-1.507, -8.024, 9.679], [-4.606, -2.668, 9.805], [-1.612, -2.638, 9.88], [-0.032, -5.257, 9.893], [-6.146, -0.014, 9.885], [1.537, -7.942, 9.898], [-1.57, -6.295, 10.347], [-0.008, -8.96, 10.336], [-3.133, -3.717, 10.416], [-4.488, -0.865, 10.416], [-3.016, -8.847, 10.412], [-1.669, -0.806, 10.461], [1.566, -6.073, 10.503], [-0.028, -3.401, 10.611], [-0.085, -10.17, 12.368], [-1.504, -8.196, 12.667], [-3.761, -5.114, 12.673], [-5.973, -0.101, 12.81], [1.598, -7.919, 12.879], [-0.73, -5.332, 12.917], [-2.935, -2.385, 12.946], [0.193, -2.769, 12.977], [-0.392, -9.412, 15.195], [-1.884, -4.02, 15.236], [-4.337, -1.359, 15.297], [0.445, -6.728, 15.264], [-4.876, -4.068, 15.277], [2.674, -9.335, 15.301], [-2.622, -6.7, 15.283], [-1.124, -1.378, 15.463], [-2.339, -0.022, 17.733], [-1.507, -8.009, 17.707], [0.055, -2.706, 17.724], [-3.781, -5.39, 17.703], [-5.355, -0.005, 17.744], [1.538, -8.019, 17.685], [-3.07, -2.722, 17.703], [-0.72, -5.361, 17.703], [2.636, -9.325, 20.106], [0.38, -6.698, 20.168], [-4.164, -1.409, 20.081], [-1.849, -4.045, 20.132], [-0.34, -9.35, 20.12], [-2.685, -6.684, 20.141], [-1.169, -1.382, 20.095], [1.21, -4.063, 20.146]]}}, {"contact_face": "(111)", "contact_strains_percent": [-4.5, -4.5], "area_angstrom2": 73.7, "formula": "C72Ir22Si77Y24", "electron_barrier_eV": 1.47, "hole_barrier_eV": 1.67, "interface_energy_J_per_m2": 1.34, "rough_electron_barrier_at_the_opposite_face_eV": 2.25, "k_mesh": [4, 4, 1], "largest_force_eV_per_angstrom": 0.119, "relaxation_settled": true, "thickest_mixed_layer_angstrom": 0.2, "contact_atoms": 46, "contact_atoms_over_3.6_angstrom_from_the_semiconductors": 28, "structure_from_the_learned_potential": {"lattice_angstrom": [[9.227, 0.0, 0.0], [-4.614, 7.991, 0.0], [4.549, -1.0, 34.435]], "species": ["Ir", "Ir", "Ir", "Ir", "Y", "Y", "Y", "Y", "Ir", "Ir", "Ir", "Ir", "Y", "Y", "Y", "Si", "Y", "Si", "Si", "Si", "C", "C", "C", "C", "C", "C", "C", "C", "C", "Si", "Si", "Si", "Si", "Si", "Si", "Si", "Si", "Si", "C", "C", "C", "C", "C", "C", "C", "C", "C", "Si", "Si", "Si", "Si", "Si", "Si", "Si", "Si", "Si", "C", "C", "C", "C", "C", "C", "C", "C", "C", "Si", "Si", "Si", "Si", "Si", "Si", "Si", "Si", "Si", "C", "C", "C", "C", "C", "C", "C", "C", "C", "Si", "Si", "Si", "Si", "Si", "Si", "Si", "Si", "Si", "C", "C", "C", "C", "C", "C", "C", "C", "C", "Si", "Si", "Si", "Si", "Si", "Si", "Si", "Si", "Si", "C", "C", "C", "C", "C", "C", "C", "C", "C", "Si", "Si", "Si", "Si", "Si", "Si", "Si", "Si", "Si", "C", "C", "C", "C", "C", "C", "C", "C", "C", "Si", "Si", "Si", "Si", "Si", "Si", "Si", "Si", "Si", "C", "C", "C", "C", "C", "C", "C", "C", "C", "Si", "Si", "Si", "Si", "Si", "Si", "Si", "Si", "Si", "Ir", "Si", "Ir", "Y", "Y", "Ir", "Y", "Y", "Ir", "Ir", "Ir", "Y", "Y", "Y", "Y", "Ir", "Ir", "Ir", "Ir", "Y", "Y", "Y", "Y", "Ir", "Ir", "Ir", "Ir", "Y", "Y", "Y", "Y"], "cartesian_positions_angstrom": [[-2.086, 6.245, -13.863], [4.943, 2.218, -13.677], [0.403, 2.299, -13.633], [2.555, 6.228, -13.664], [7.402, 0.944, -12.81], [4.827, 4.835, -12.744], [2.704, 0.843, -12.593], [-0.007, 5.098, -12.392], [-4.233, 7.462, -11.914], [2.278, 3.735, -11.646], [6.818, 3.336, -11.32], [5.196, 0.351, -11.28], [2.838, 6.636, -10.399], [0.491, 1.652, -10.184], [-3.053, 6.018, -9.902], [6.668, 1.509, -9.821], [4.148, 2.802, -9.852], [1.259, 4.429, -9.663], [-0.059, 6.731, -9.734], [-1.054, 4.168, -9.658], [6.152, 1.771, -7.96], [3.063, 1.806, -7.895], [4.617, 4.459, -7.956], [-3.075, 7.115, -7.824], [3.063, 7.097, -7.89], [0.004, 1.775, -7.805], [-0.011, 7.063, -7.867], [-1.53, 4.437, -7.855], [1.533, 4.433, -7.8], [7.72, 0.856, -7.281], [1.557, 0.892, -7.265], [4.587, 6.23, -7.278], [4.58, 0.879, -7.323], [6.129, 3.557, -7.299], [1.564, 6.232, -7.236], [0.006, 3.504, -7.188], [-1.556, 6.234, -7.209], [3.09, 3.559, -7.226], [1.534, 6.217, -5.338], [4.618, 0.882, -5.389], [3.082, 3.561, -5.336], [4.609, 6.214, -5.35], [7.682, 0.885, -5.356], [6.147, 3.544, -5.38], [-1.54, 6.21, -5.327], [1.547, 0.89, -5.334], [-0.001, 3.555, -5.312], [3.075, 7.103, -4.733], [6.152, 1.767, -4.745], [4.618, 4.447, -4.733], [-3.085, 7.107, -4.733], [0.001, 1.765, -4.732], [-1.545, 4.434, -4.723], [0.001, 7.104, -4.729], [3.081, 1.774, -4.739], [1.539, 4.446, -4.717], [3.076, 7.103, -2.836], [6.152, 1.776, -2.836], [4.614, 4.44, -2.836], [-3.076, 7.103, -2.836], [0.0, 1.776, -2.836], [-1.538, 4.44, -2.836], [0.0, 7.103, -2.836], [3.076, 1.776, -2.836], [1.538, 4.44, -2.836], [0.0, 0.0, -2.205], [7.69, 2.664, -2.205], [6.152, 5.327, -2.205], [-1.538, 7.991, -2.205], [1.538, 2.664, -2.205], [0.0, 5.327, -2.205], [1.538, 7.991, -2.205], [4.614, 2.664, -2.205], [3.076, 5.327, -2.205], [0.0, 0.0, -0.312], [7.69, 2.664, -0.312], [6.152, 5.327, -0.312], [-1.538, 7.991, -0.312], [1.538, 2.664, -0.312], [0.0, 5.327, -0.312], [1.538, 7.991, -0.312], [4.614, 2.664, -0.312], [3.076, 5.327, -0.312], [3.076, 7.103, 0.312], [6.152, 1.776, 0.312], [4.614, 4.44, 0.312], [-3.076, 7.103, 0.312], [0.0, 1.776, 0.312], [-1.538, 4.44, 0.312], [0.0, 7.103, 0.312], [3.076, 1.776, 0.312], [1.538, 4.44, 0.312], [3.076, 7.103, 2.199], [6.152, 1.776, 2.199], [4.614, 4.44, 2.199], [-3.076, 7.103, 2.199], [0.0, 1.776, 2.199], [-1.538, 4.44, 2.199], [0.0, 7.103, 2.199], [3.076, 1.776, 2.199], [1.538, 4.44, 2.199], [1.538, 6.215, 2.83], [4.614, 0.888, 2.83], [3.076, 3.552, 2.83], [4.614, 6.215, 2.83], [7.69, 0.888, 2.83], [6.152, 3.552, 2.83], [-1.538, 6.215, 2.83], [1.538, 0.888, 2.83], [0.0, 3.552, 2.83], [1.543, 6.208, 4.723], [4.615, 0.891, 4.727], [3.072, 3.56, 4.728], [4.611, 6.209, 4.708], [7.697, 0.891, 4.731], [6.155, 3.56, 4.733], [-1.542, 6.207, 4.724], [1.532, 0.892, 4.728], [0.004, 3.554, 4.745], [3.084, 7.096, 5.335], [6.162, 1.786, 5.344], [4.611, 4.445, 5.352], [-3.09, 7.096, 5.326], [0.001, 1.783, 5.38], [-1.532, 4.436, 5.378], [0.002, 7.09, 5.322], [3.069, 1.788, 5.341], [1.539, 4.44, 5.382], [0.002, 7.086, 7.189], [-3.104, 7.09, 7.195], [3.09, 7.096, 7.21], [3.07, 1.797, 7.221], [6.171, 1.792, 7.228], [4.61, 4.452, 7.244], [0.0, 1.791, 7.298], [-1.528, 4.434, 7.299], [1.537, 4.44, 7.306], [-1.554, 7.984, 7.735], [1.546, 7.988, 7.774], [4.625, 2.672, 7.844], [6.148, 5.328, 7.878], [9.218, 0.005, 7.878], [3.082, 5.342, 7.909], [0.002, 5.343, 7.926], [1.544, 2.66, 7.953], [-1.538, 2.659, 7.969], [-1.582, 7.964, 9.547], [1.539, 7.97, 9.601], [4.633, 2.669, 9.718], [9.206, 0.008, 9.768], [6.147, 5.316, 9.787], [3.08, 5.348, 9.831], [0.002, 5.374, 9.902], [1.566, 2.639, 9.927], [7.684, 2.635, 9.962], [-3.072, 7.121, 10.283], [-0.031, 7.262, 10.289], [3.177, 1.654, 10.317], [6.076, 1.636, 10.415], [3.027, 7.166, 10.429], [4.616, 4.415, 10.449], [-1.552, 4.472, 10.502], [1.563, 4.462, 10.523], [0.025, 1.708, 10.647], [4.33, 0.723, 12.268], [-2.498, 7.993, 12.456], [2.309, 8.027, 12.571], [0.187, 6.02, 13.146], [6.918, 2.916, 13.098], [0.184, 1.238, 13.042], [2.565, 2.926, 13.105], [4.629, 6.146, 13.158], [-2.131, 5.263, 14.669], [4.999, 1.3, 14.692], [2.443, 5.227, 14.726], [-2.144, 8.012, 15.359], [2.744, 7.996, 15.382], [0.189, 3.596, 15.437], [4.826, 3.909, 15.63], [4.883, 6.581, 16.632], [7.148, 2.558, 16.665], [0.242, 6.554, 16.362], [2.551, 2.559, 16.653], [4.885, 1.185, 17.601], [2.504, 5.277, 17.582], [0.241, 1.201, 17.683], [-2.024, 5.257, 17.57], [2.583, 7.92, 18.723], [4.832, 3.921, 18.696], [-2.063, 7.913, 18.597], [0.236, 3.843, 18.595], [2.588, 2.583, 19.686], [0.241, 6.56, 19.569], [7.098, 2.61, 19.702], [4.878, 6.54, 19.711]]}, "structure_relaxed_in_r2scan": {"lattice_angstrom": [[9.227, 0.0, 0.0], [-4.614, 7.991, 0.0], [4.478, -1.015, 34.456]], "species": ["Ir", "Ir", "Ir", "Ir", "Y", "Y", "Y", "Y", "Ir", "Ir", "Ir", "Ir", "Y", "Y", "Y", "Si", "Y", "Si", "Si", "Si", "C", "C", "C", "C", "C", "C", "C", "C", "C", "Si", "Si", "Si", "Si", "Si", "Si", "Si", "Si", "Si", "C", "C", "C", "C", "C", "C", "C", "C", "C", "Si", "Si", "Si", "Si", "Si", "Si", "Si", "Si", "Si", "C", "C", "C", "C", "C", "C", "C", "C", "C", "Si", "Si", "Si", "Si", "Si", "Si", "Si", "Si", "Si", "C", "C", "C", "C", "C", "C", "C", "C", "C", "Si", "Si", "Si", "Si", "Si", "Si", "Si", "Si", "Si", "C", "C", "C", "C", "C", "C", "C", "C", "C", "Si", "Si", "Si", "Si", "Si", "Si", "Si", "Si", "Si", "C", "C", "C", "C", "C", "C", "C", "C", "C", "Si", "Si", "Si", "Si", "Si", "Si", "Si", "Si", "Si", "C", "C", "C", "C", "C", "C", "C", "C", "C", "Si", "Si", "Si", "Si", "Si", "Si", "Si", "Si", "Si", "C", "C", "C", "C", "C", "C", "C", "C", "C", "Si", "Si", "Si", "Si", "Si", "Si", "Si", "Si", "Si", "Ir", "Si", "Ir", "Y", "Y", "Ir", "Y", "Y", "Ir", "Ir", "Ir", "Y", "Y", "Y", "Y", "Ir", "Ir", "Ir", "Ir", "Y", "Y", "Y", "Y", "Ir", "Ir", "Ir", "Ir", "Y", "Y", "Y", "Y"], "cartesian_positions_angstrom": [[-1.996, 6.263, -13.923], [5.006, 2.212, -13.617], [0.46, 2.32, -13.734], [2.622, 6.235, -13.734], [7.502, 0.955, -12.804], [4.893, 4.84, -12.748], [2.729, 0.856, -12.602], [0.029, 5.124, -12.377], [-4.171, 7.435, -11.895], [2.337, 3.742, -11.648], [6.783, 3.232, -11.251], [5.251, 0.39, -11.3], [2.865, 6.642, -10.386], [0.598, 1.598, -10.076], [-3.12, 5.917, -9.802], [6.666, 1.459, -9.751], [4.156, 2.794, -9.816], [1.27, 4.441, -9.681], [-0.062, 6.744, -9.757], [-1.042, 4.164, -9.676], [6.14, 1.764, -7.947], [3.043, 1.799, -7.906], [4.616, 4.465, -7.967], [-3.089, 7.13, -7.83], [3.059, 7.102, -7.899], [-0.022, 1.79, -7.802], [-0.019, 7.062, -7.879], [-1.536, 4.45, -7.873], [1.525, 4.439, -7.813], [7.708, 0.854, -7.257], [1.54, 0.899, -7.24], [4.574, 6.236, -7.255], [4.568, 0.873, -7.314], [6.13, 3.554, -7.294], [1.558, 6.238, -7.24], [-0.002, 3.519, -7.181], [-1.561, 6.246, -7.207], [3.079, 3.563, -7.233], [1.532, 6.216, -5.343], [4.61, 0.882, -5.387], [3.08, 3.56, -5.344], [4.606, 6.213, -5.346], [7.676, 0.884, -5.349], [6.148, 3.547, -5.379], [-1.542, 6.211, -5.33], [1.536, 0.895, -5.334], [-0.005, 3.561, -5.314], [3.07, 7.103, -4.725], [6.146, 1.769, -4.74], [4.615, 4.445, -4.73], [-3.086, 7.108, -4.727], [-0.007, 1.772, -4.724], [-1.546, 4.438, -4.72], [-0.0, 7.104, -4.727], [3.074, 1.774, -4.734], [1.537, 4.448, -4.717], [3.076, 7.103, -2.836], [6.152, 1.776, -2.836], [4.614, 4.44, -2.836], [-3.076, 7.103, -2.836], [0.0, 1.776, -2.836], [-1.538, 4.44, -2.836], [0.0, 7.103, -2.836], [3.076, 1.776, -2.836], [1.538, 4.44, -2.836], [0.0, 0.0, -2.205], [7.69, 2.664, -2.205], [6.152, 5.327, -2.205], [-1.538, 7.991, -2.205], [1.538, 2.664, -2.205], [0.0, 5.327, -2.205], [1.538, 7.991, -2.205], [4.614, 2.664, -2.205], [3.076, 5.327, -2.205], [0.0, 0.0, -0.312], [7.69, 2.664, -0.312], [6.152, 5.327, -0.312], [-1.538, 7.991, -0.312], [1.538, 2.664, -0.312], [0.0, 5.327, -0.312], [1.538, 7.991, -0.312], [4.614, 2.664, -0.312], [3.076, 5.327, -0.312], [3.076, 7.103, 0.312], [6.152, 1.776, 0.312], [4.614, 4.44, 0.312], [-3.076, 7.103, 0.312], [0.0, 1.776, 0.312], [-1.538, 4.44, 0.312], [0.0, 7.103, 0.312], [3.076, 1.776, 0.312], [1.538, 4.44, 0.312], [3.076, 7.103, 2.199], [6.152, 1.776, 2.199], [4.614, 4.44, 2.199], [-3.076, 7.103, 2.199], [0.0, 1.776, 2.199], [-1.538, 4.44, 2.199], [0.0, 7.103, 2.199], [3.076, 1.776, 2.199], [1.538, 4.44, 2.199], [1.538, 6.215, 2.83], [4.614, 0.888, 2.83], [3.076, 3.552, 2.83], [4.614, 6.215, 2.83], [7.69, 0.888, 2.83], [6.152, 3.552, 2.83], [-1.538, 6.215, 2.83], [1.538, 0.888, 2.83], [0.0, 3.552, 2.83], [1.544, 6.207, 4.727], [4.616, 0.891, 4.732], [3.074, 3.561, 4.732], [4.611, 6.209, 4.71], [7.699, 0.89, 4.736], [6.156, 3.559, 4.736], [-1.542, 6.207, 4.726], [1.533, 0.892, 4.734], [0.004, 3.555, 4.748], [3.086, 7.095, 5.336], [6.162, 1.786, 5.342], [4.613, 4.446, 5.351], [-3.09, 7.095, 5.326], [0.002, 1.785, 5.378], [-1.533, 4.438, 5.375], [0.002, 7.09, 5.321], [3.071, 1.789, 5.34], [1.54, 4.439, 5.382], [0.002, 7.087, 7.195], [-3.101, 7.091, 7.2], [3.092, 7.092, 7.217], [3.074, 1.795, 7.224], [6.169, 1.79, 7.231], [4.613, 4.448, 7.25], [0.005, 1.792, 7.305], [-1.528, 4.435, 7.302], [1.543, 4.438, 7.316], [-1.554, 7.984, 7.738], [1.548, 7.985, 7.77], [4.626, 2.67, 7.841], [6.149, 5.328, 7.883], [9.221, 0.004, 7.874], [3.089, 5.338, 7.921], [0.005, 5.343, 7.925], [1.555, 2.659, 7.953], [-1.542, 2.659, 7.955], [-1.578, 7.961, 9.558], [1.542, 7.959, 9.603], [4.644, 2.656, 9.724], [9.214, 0.004, 9.773], [6.153, 5.318, 9.799], [3.098, 5.344, 9.857], [0.01, 5.374, 9.902], [1.579, 2.636, 9.935], [7.688, 2.639, 9.955], [-3.066, 7.115, 10.293], [-0.027, 7.254, 10.298], [3.19, 1.651, 10.321], [6.092, 1.632, 10.399], [3.036, 7.16, 10.412], [4.634, 4.393, 10.51], [-1.539, 4.473, 10.507], [1.566, 4.462, 10.552], [0.025, 1.719, 10.626], [4.344, 0.705, 12.294], [-2.48, 7.956, 12.494], [2.28, 8.026, 12.553], [0.174, 5.923, 13.016], [6.882, 2.945, 12.995], [0.196, 1.223, 12.993], [2.545, 2.962, 13.024], [4.593, 6.139, 13.084], [-2.142, 5.253, 14.606], [4.962, 1.355, 14.685], [2.44, 5.207, 14.7], [-2.101, 7.993, 15.364], [2.679, 7.981, 15.365], [0.179, 3.633, 15.435], [4.831, 3.928, 15.603], [4.874, 6.609, 16.572], [7.145, 2.554, 16.626], [0.247, 6.56, 16.405], [2.534, 2.566, 16.628], [4.866, 1.208, 17.604], [2.52, 5.276, 17.564], [0.242, 1.202, 17.673], [-2.045, 5.262, 17.55], [2.57, 7.92, 18.668], [4.833, 3.929, 18.694], [-2.051, 7.905, 18.608], [0.222, 3.863, 18.573], [2.558, 2.58, 19.688], [0.247, 6.553, 19.578], [7.103, 2.6, 19.704], [4.874, 6.563, 19.711]]}}], "notes_on_the_results": {"notes": ["the search could add or remove atoms at the chemical potentials given, as if from a reservoir, and the interface energy includes what that gained; had the two crystals been their only source, with pure elements left over, the same cells would give 1.76 J/m², or less if those elements reacted in turn"]}, "run_times": ["structure search with the learned potential PET-MAD, 3 runs (151 to 195 atoms): 606 to 1,158 s each on 16 vCPUs (AMD EPYC).", "r²SCAN relaxation in our DFT code, 3 runs (151 to 195 atoms): 145 to 186 s each on 16 vCPUs (AMD EPYC).", "r²SCAN single point in our DFT code (151 atoms): 330 s on 16 vCPUs (AMD EPYC).", "r²SCAN single point in our DFT code, 2 runs (184 to 195 atoms): 170 to 188 s each on 16 vCPUs (AMD EPYC)."]}